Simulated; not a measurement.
{"material": "monolayer SnS₂ on Ni(100)", "family": "contacts to monolayer semiconductors", "design": {"channel": "SnS2", "contact": "Ni", "face": "(100)"}, "method": "r²SCAN+rVV10 with PAW at 420 eV and 0.1 eV of Gaussian smearing relaxes one sheet on a slab at least 6.5 Å thick, from a structure that the learned potential PET-MAD has chosen and relaxed. A metal's values are the mean of two thicknesses. The free sheet's band edges are HSE06's, with spin–orbit shifts from r²SCAN in VASP.", "check_against_measurements": {"summary": "Against published spectra of 18 monolayers on clean conductors (such as those of Bruix et al.), hole barriers were 0.20 eV off (root mean square, and 0.64 at worst), and the change from one channel to another 0.13 eV off, while three monolayer transistors' electron barriers (Xing et al. and Liu et al.) were 0.16 to 0.63 eV under the calculated ones. The change from one contact to another is much less sure: in those spectra it was 0.23 eV off, no better than predicting no change (0.20), and in devices, mostly of thicker flakes that were calculated as one sheet, it was 0.34 eV off against 0.42, a gain that rests on one laboratory's series, with only 5 of 14 large calculated changes measured at half their size or more. One more measured contact gave no result, as its relaxation didn't settle. A later comparison, with one spectrum each of MoSSe, WSSe, PtTe₂, phosphorene, arsenene and PbI₂ (such as that of Sakano et al.), was worse: their hole barriers were 0.38 eV off (0.73 for phosphorene), and a change of channel 0.41 eV, against 0.73 for predicting none. Beyond those, only the dichalcogenides of Mo and W, PtSe₂, InSe and GaSe were compared. The other properties, the metallic compounds and most of the other contacts weren't.", "properties": {"electron barrier": {"bar": "missed, with an error of 0.23 eV in a change of contact in spectra, against 0.20 for predicting no change, though it met the bar in devices and, over all the spectra, for a change of channel", "least_change_taken_as_resolved": "0.45 eV"}, "hole barrier": {"bar": "missed, with an error of 0.23 eV in a change of contact in spectra, against 0.20 for predicting no change, though it met the bar in devices and, over all the spectra, for a change of channel", "least_change_taken_as_resolved": "0.45 eV"}}, "failed": {"a barrier's change between two contacts, against spectra": "an error in a change of 0.23 eV, against a bar of 0.40 and 0.20 for predicting no change, though it beat that against devices"}}, "no_result": "The electrons did not reach self-consistency.", "run_times": ["starting structure from the learned potential PET-MAD, 2 runs (99 to 114 atoms): 147 to 165 s each on 16 vCPUs (AMD EPYC).", "r²SCAN+rVV10 relaxation in our DFT code, 2 runs (99 to 114 atoms): 4,430 to 5,399 s each on 60 vCPUs (Intel Xeon).", "r²SCAN+rVV10 single point in our DFT code, 2 runs (99 to 114 atoms): 1,468 to 1,990 s each on 60 vCPUs (AMD EPYC).", "a step, with no result, 2 runs: 2,486 to 7,894 s each on 60 vCPUs (AMD EPYC, Intel Xeon)."]}